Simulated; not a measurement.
{"material": "Fm-3m Cu(100) on Pm-3n Nb₃Ge(100)", "family": "joints between two conductors", "design": {"substrate": "Nb3Ge", "film": "Cu", "fit": 1}, "method": "One abrupt interface between two stoichiometric slabs in vacuum, at 0 K, with the film strained to the substrate. Indices are on the axes of each space group's standard setting. Each crystal was relaxed beforehand in r²SCAN+rVV10 in VASP. The learned potential PET-MAD ranked its faces and endings, and with D3 chose the arrangement, and but for magnetic metals and some other magnets set the film's thinning and inner displacements and each slab's far face, which DFT holds as they are. r²SCAN+rVV10 in our DFT code (PAW, 480 eV, dipole correction) relaxed up to 6 Å on each side of the interface, and the same atoms of each slab alone, for up to three pairs of endings. The values are those of the pair with the highest work of separation less the cost of its two cuts, which is the potential's less what the bare slabs gain in DFT.", "check_against_measurements": {"summary": "The works were compared with published values for 30 pairs. The 6 pairs of solid elements, whose values rest on estimated surface energies, were 0.27 J/m² off (root mean square), but the 24 of a metal on a carbide, nitride or boride, mostly measured as liquid drops and then raised by 28% (the median by which the solid metals' calculated surface energies exceed their liquids' measured surface tensions), were 1.3 J/m² too high on average, and their differences hardly beat predicting none (1.15 against 1.26 J/m²). The work functions of 41 faces, nearly all of elements, were 0.31 eV off, and 0.11 eV too low on average. Works between other compounds, and the distance, are unchecked. About a fifth of the library was added after this comparison: most of its magnets, ordered alloys and semimetals, every crystal of over 24 atoms, and those with Pr, Nd or a noble gas.", "properties": {"work of separation": {"bar": "missed, with an error in a change of 1.18 J/m², against a bar of 0.45 and 1.44 for predicting no change", "least_change_taken_as_resolved": "1.45 J/m²"}, "contact potential": {"bar": "missed, with an error in a change of 0.41 eV, against a bar of 0.30 and 0.82 for predicting no change", "least_change_taken_as_resolved": "0.45 eV"}}}, "warnings": ["Nothing tests how far the two crystals would react in time, or whether this interface could be grown. Other faces, endings or oxygen contents can give very different values."], "substrate": {"formula": "Nb3Ge", "space_group": "Pm-3n", "lattice_lengths_A": [5.134, 5.134, 5.134], "face": "(100)", "cells_in_the_ending": 1, "outer_planes_before_relaxing": "Nb₂Ge, Nb at 1.3 Å, Nb₂Ge at 2.6 Å", "on_the_relaxed_bare_face": "each element's outermost atom lies at a depth of 0.0 Å for Ge and 0.0 Å for Nb", "bare_work_function_eV": 4.0}, "film": {"formula": "Cu", "space_group": "Fm-3m", "lattice_lengths_A": [3.569, 3.569, 3.569], "face": "(100)", "cells_in_the_ending": 1, "outer_planes_before_relaxing": "Cu, Cu at 1.8 Å", "note": "The lattice lengths are the unstrained crystal's, and the bare levels the strained film's.", "bare_work_function_eV": 4.56}, "fit": "4 cells of Cu(100) on 1 of Nb₃Ge(100), with [01-1] along [010], in 26.4 Å² and 48 atoms; the film is strained by +1.7% and +1.7% in the plane and −2.5% along its normal", "values": {"work_of_separation_J_per_m2": 3.59, "shortest_distance_across_A": 2.51, "contact_potential_eV": 0.56}, "standard_errors": {}, "definitions": {"work_of_separation_J_per_m2": "The energy to part the interface into two relaxed slabs, with the film still strained.", "shortest_distance_across_A": "The shortest distance between an atom of the substrate and one of the film.", "contact_potential_eV": "The film's work function less the substrate's, on the bare faces that join."}, "search": ["the learned potential PET-MAD, with D3's dispersion, relaxed 32 placings of 2 pairs of endings, and has a work of separation of 3.90 J/m² for this one", "Nb₃Ge ends, before relaxing and in one cell of its face, in Nb₂Ge, Nb at 1.3 Å, Nb₂Ge at 2.6 Å"], "other_endings": ["in the same DFT with Nb₃Ge ending in Nb, Nb₂Ge at 1.3 Å, Nb at 2.6 Å, which ranks 0.58 J/m² behind: contact potential +0.88 eV and work of separation 3.01 J/m², with a bare work function of 3.68 eV for Nb₃Ge and Cu–Nb nearest across (its joined cell's furthest atom, of Cu, moved 0.29 Å)"], "bonding": "shortest distance across 2.51 Å (Cu–Ge, the film's atom first); contacts within 1.17 times their covalent radii and 0.7 Å of both atoms' shortest: Cu–Ge 7.6 per nm² at 2.51 Å, Cu–Nb 37.9 per nm² at 2.71–3.22 Å", "structure": {"cell_A": [[5.134, 0.0, 0.0], [0.0, 5.134, 0.0], [0.0, 0.0, 38.4]], "symbols": "Nb Nb Nb Ge Nb Nb Nb Ge Nb Nb Nb Ge Nb Nb Nb Ge Nb Nb Nb Ge Cu Cu Cu Cu Cu Cu Cu Cu Cu Cu Cu Cu Cu Cu Cu Cu Cu Cu Cu Cu Cu Cu Cu Cu Cu Cu Cu Cu", "substrate_atoms": 20, "positions_from_the_learned_potential_A": [[5.12, 2.56, 7.4], [2.56, 1.33, 8.67], [2.57, 3.8, 8.66], [5.13, 5.13, 8.61], [0.0, 2.56, 9.8], [1.29, 5.13, 11.14], [3.84, 5.13, 11.15], [2.57, 2.56, 11.23], [0.0, 2.57, 12.43], [2.57, 1.28, 13.73], [2.57, 3.85, 13.73], [0.0, 0.0, 13.73], [0.0, 2.57, 15.04], [1.29, 5.13, 16.27], [3.85, 5.13, 16.27], [2.57, 2.57, 16.24], [5.13, 2.57, 17.75], [2.56, 1.28, 18.74], [2.56, 3.85, 18.74], [5.13, 5.13, 18.67], [3.84, 5.13, 31.0], [5.12, 3.85, 29.33], [3.84, 0.0, 27.59], [5.12, 3.85, 25.88], [3.83, 0.0, 24.17], [5.12, 3.83, 22.5], [3.86, 0.0, 20.8], [1.27, 5.13, 31.0], [2.56, 3.85, 29.33], [1.27, 0.0, 27.59], [2.56, 3.85, 25.88], [1.28, 0.0, 24.17], [2.55, 3.83, 22.44], [1.25, 0.0, 20.79], [3.84, 2.57, 31.0], [5.12, 1.28, 29.33], [3.84, 2.57, 27.59], [5.12, 1.28, 25.88], [3.83, 2.57, 24.19], [5.12, 1.3, 22.5], [3.89, 2.57, 20.7], [1.27, 2.57, 31.0], [2.56, 1.28, 29.33], [1.27, 2.57, 27.59], [2.56, 1.28, 25.88], [1.29, 2.57, 24.19], [2.55, 1.31, 22.44], [1.21, 2.57, 20.68]], "relaxed_positions_A": [[5.12, 2.56, 7.4], [2.56, 1.33, 8.67], [2.57, 3.8, 8.66], [5.13, 5.13, 8.61], [0.0, 2.56, 9.8], [1.29, 5.13, 11.14], [3.84, 5.13, 11.15], [2.57, 2.56, 11.23], [0.0, 2.57, 12.43], [2.57, 1.28, 13.73], [2.57, 3.85, 13.73], [0.0, 0.0, 13.73], [-0.0, 2.57, 15.05], [1.28, 5.13, 16.27], [3.85, 5.13, 16.27], [2.57, 2.57, 16.25], [5.13, 2.57, 17.79], [2.56, 1.29, 18.77], [2.56, 3.84, 18.77], [5.13, 5.13, 18.67], [3.84, 5.13, 31.13], [5.12, 3.85, 29.45], [3.84, 0.0, 27.72], [5.13, 3.85, 26.01], [3.83, 0.0, 24.27], [5.13, 3.84, 22.57], [3.86, 0.0, 20.84], [1.28, 5.13, 31.13], [2.56, 3.85, 29.45], [1.28, 0.0, 27.72], [2.56, 3.85, 26.01], [1.29, 0.0, 24.27], [2.56, 3.83, 22.49], [1.26, 0.0, 20.83], [3.84, 2.57, 31.13], [5.12, 1.28, 29.45], [3.84, 2.57, 27.72], [5.13, 1.28, 26.01], [3.83, 2.57, 24.28], [5.13, 1.3, 22.57], [3.89, 2.57, 20.76], [1.28, 2.57, 31.13], [2.56, 1.28, 29.45], [1.28, 2.57, 27.72], [2.56, 1.28, 26.01], [1.29, 2.57, 24.28], [2.56, 1.3, 22.5], [1.22, 2.57, 20.76]], "largest_force_eV_per_A": 0.016}, "run_times": ["structure search with the learned potential PET-MAD and D3 (48 atoms): 120 s on 16 vCPUs (AMD EPYC).", "r²SCAN+rVV10 relaxation of a slab in our DFT code, 5 runs (20 to 48 atoms): 60 to 175 s each on 16 vCPUs (Intel Xeon).", "r²SCAN+rVV10 single point of a slab in our DFT code, 5 runs (20 to 48 atoms): 18 to 168 s each on 16 vCPUs (Intel Xeon)."]}